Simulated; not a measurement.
{"material": "amorphous SiO₂/largely crystalline HfO₂ with an oxide layer of 50% Ba and 50% Li", "family": "dipole layers between amorphous silica and largely crystalline hafnia", "design": {"dopant": "Li", "codopant": "Ba", "share": 50}, "added_cations_1e14_per_cm2": {"Ba": 3.63, "Li": 3.63}, "method": "Learned potentials made this structure. NEP89 quenched the two films, and PET-MAD relaxed them, and then, with every mass set to 25 u, melted the middle of the stack at 5000 K, held it at 3200 K for 4.5 ps, cooled it to 1400 K in 9 ps and then to 100 K, and relaxed it. r²SCAN at 500 eV (PAW, Γ point, dipole correction) then relaxed it for up to 12 steps, towards 0.12 eV/Å. Atoms tagged 0 stayed where the potentials put them, and those tagged 2 moved as one body. The undoped stacks' and crystalline oxides' values were calculated beforehand in the DFT code, with the same PAW files. A threshold shift is the vacuum step of a blank, which is the same stack with a layer of HfO₂, less this stack's.", "check_against_measurements": "This method missed its check: for six elements, differences between mean shifts were 0.32 V off, where 0.25 was allowed and predicting no change gives 0.44. That supports a large change's direction, and not its size. The other quantities are unchecked. No measured shift was compared for Ba. No measured shift was compared for Li.", "limits": "There is no silicon channel, gate metal or fixed charge, and the layer was put at the interface by hand. The potentials have no explicit long-range electrostatics. PET-MAD's energies favour large dipoles more than r²SCAN's do, so it probably exaggerates differences between layers. The slab's free faces can set its gap. The melt's height is fixed by an assumed volume for each oxide, which the added thickness mostly repeats.", "note": "This is one small glass. Its step scatters from glass to glass by 0.6 to 1.2 V, depending on the layer, so only the mean of many is a prediction. A state's shares are as the DFT code divides it among the atoms, and another division would give other shares.", "zero_of_the_shifts": "The blank only adds HfO₂ to HfO₂, which should shift nothing, yet its vacuum step lies 0.26 ± 0.05 V from that of the stack with no layer, for an unknown cause. So the zero of these shifts is unsure by about that much, and those from the blank were mostly more negative than the measured ones.", "threshold_shift_of_all_cells_V": {"mean": -1.158, "standard_error": 0.077, "cells": 126, "mean_from_the_stack_with_no_layer": -0.893}, "r2SCAN": {"vacuum_step_hafnia_less_silica_eV": 0.158, "slab_gap_eV": 3.862, "highest_filled_state_shares": {"O": 0.95, "Si": 0.0, "Hf": 0.05, "Ba": 0.0, "Li": 0.0}, "lowest_empty_state_shares": {"O": 0.67, "Si": 0.21, "Hf": 0.03, "Ba": 0.07, "Li": 0.01}, "threshold_shift_V": -1.497, "largest_force_left_eV_per_angstrom": 0.114, "dopants": {"Ba": {"effective_coordination_number": 5.23, "oxygen_bond_angstrom": 2.684, "share_of_its_oxygens_on_Si": 0.7, "share_of_its_oxygens_on_Hf": 0.55}, "Li": {"effective_coordination_number": 3.14, "oxygen_bond_angstrom": 1.993, "share_of_its_oxygens_on_Si": 0.46, "share_of_its_oxygens_on_Hf": 0.69}}, "Si_O_Si_bridges": 41, "oxygens_on_one_Si": 15, "O_O_bonds": 0}, "structure_from_the_learned_potentials": {"cell_angstrom": [10.5, 10.5, 29.0], "elements": "O Si O O O O Si O O O Si O O O Si O O Si O Si O Si O O O Si O Si Si O Si Si O O O O Si O O O O O Si O O O O O Si Si Si Si O O O O O O O O Si O O Si Si Si O O Si O Si O Hf O O O Hf Hf Hf O O O Hf Hf O O O Hf Hf O O Hf O O O O Hf O O Hf Hf Hf O O O O O O Hf O Hf O O O O O Hf O Hf Hf O Hf O Hf O O O O O O Hf O Hf O O O O O Hf Hf O O O O Ba Li O Ba Li O Ba O O O Ba O Li Li", "tags": "10101111011001011011101010001011110111000010000100101010010000010110110022222221112212211212111112211222112221112121212121212121221122121211121111111111111111", "positions_angstrom": [[7.08, 2.685, 13.742], [9.276, 6.598, 8.957], [1.042, 10.194, 10.012], [2.996, 5.014, 5.24], [4.992, 9.893, 13.081], [8.759, 4.467, 12.778], [8.374, 2.889, 12.78], [8.926, 6.923, 12.858], [1.563, 6.036, 6.971], [8.852, 6.312, 10.493], [10.387, 0.362, 10.986], [9.256, 2.443, 7.524], [2.486, 1.594, 8.964], [4.405, 9.26, 20.198], [8.118, 1.306, 7.413], [8.765, 0.122, 10.661], [2.997, 6.168, 11.915], [5.619, 5.34, 8.511], [4.176, 1.954, 12.782], [2.575, 0.238, 9.846], [6.067, 0.686, 11.062], [3.418, 9.474, 7.494], [2.358, 3.24, 11.019], [8.483, 7.932, 8.438], [8.162, 5.614, 15.724], [4.455, 5.193, 5.943], [5.246, 6.572, 5.58], [1.819, 4.564, 6.307], [8.205, 4.399, 16.781], [4.248, 5.209, 7.6], [3.381, 3.269, 12.276], [0.815, 3.379, 10.425], [0.591, 5.88, 13.121], [7.92, 2.54, 11.224], [0.328, 7.123, 8.903], [4.679, 4.198, 11.968], [5.181, 9.387, 18.806], [0.1, 4.65, 11.062], [0.644, 3.569, 8.811], [4.739, 2.2, 7.657], [10.146, 8.079, 6.529], [4.772, 8.794, 6.918], [9.634, 5.693, 11.992], [6.522, 4.073, 7.992], [7.016, 1.912, 6.379], [3.622, 9.763, 9.096], [6.17, 6.789, 8.039], [5.523, 6.654, 12.437], [5.922, 2.996, 6.901], [5.887, 7.631, 6.665], [7.498, 1.207, 10.436], [8.675, 8.676, 7.013], [3.303, 0.283, 11.285], [8.685, 10.321, 7.062], [0.148, 1.95, 10.855], [0.257, 4.085, 6.204], [2.465, 3.141, 6.828], [0.164, 10.07, 12.377], [2.119, 8.528, 7.347], [7.323, 1.287, 8.828], [10.026, 3.853, 7.658], [3.101, 0.407, 6.761], [5.366, 3.873, 5.641], [4.581, 5.767, 11.534], [0.922, 7.451, 7.41], [4.752, 0.583, 12.081], [2.614, 4.044, 13.495], [9.201, 5.213, 8.058], [2.165, 5.617, 13.281], [5.124, 5.645, 10.007], [3.167, 1.871, 7.509], [7.318, 8.254, 6.175], [9.657, 2.41, 22.231], [8.302, 9.414, 23.691], [3.051, 5.909, 23.701], [8.302, 5.909, 23.692], [9.67, 5.908, 22.224], [7.0, 4.157, 23.33], [9.67, 9.411, 22.222], [9.341, 7.589, 17.991], [2.288, 2.336, 19.712], [8.755, 3.06, 16.041], [1.755, 7.659, 23.331], [7.007, 7.66, 23.322], [4.223, 5.944, 20.068], [8.243, 0.674, 21.741], [5.852, 2.412, 23.759], [8.202, 0.73, 19.52], [8.231, 7.731, 19.63], [2.994, 4.152, 21.75], [2.767, 6.454, 14.554], [1.747, 0.662, 23.338], [1.11, 4.284, 18.198], [1.241, 0.451, 15.139], [9.471, 6.117, 20.143], [6.88, 6.346, 19.138], [10.079, 0.128, 14.212], [0.6, 2.41, 23.76], [5.522, 4.157, 21.946], [7.436, 1.642, 15.506], [2.677, 4.321, 19.438], [4.418, 5.91, 22.228], [0.274, 4.157, 21.948], [5.862, 5.915, 23.751], [7.638, 1.139, 17.573], [9.78, 1.932, 19.919], [3.006, 7.662, 21.746], [5.521, 0.664, 21.946], [4.405, 2.411, 22.237], [8.109, 10.441, 14.801], [1.14, 9.53, 16.685], [1.608, 7.582, 17.595], [5.863, 9.408, 23.752], [9.494, 1.9, 13.387], [5.532, 7.661, 21.934], [9.279, 9.535, 20.107], [7.0, 0.662, 23.33], [6.628, 1.884, 19.822], [4.417, 9.411, 22.23], [2.848, 7.73, 19.641], [3.043, 2.413, 23.719], [1.154, 0.772, 19.816], [8.244, 4.151, 21.742], [5.317, 5.528, 18.25], [0.61, 5.913, 23.755], [6.816, 9.25, 18.946], [3.051, 9.413, 23.702], [0.599, 0.492, 17.919], [0.274, 0.664, 21.947], [2.992, 0.673, 21.752], [3.379, 7.122, 16.425], [1.782, 9.373, 19.746], [1.749, 4.157, 23.337], [8.294, 2.412, 23.71], [10.237, 8.92, 15.438], [0.284, 7.66, 21.938], [4.804, 0.252, 18.019], [8.257, 7.662, 21.737], [5.727, 2.106, 18.076], [0.172, 6.045, 18.496], [3.3, 5.604, 17.729], [0.61, 9.407, 23.754], [5.313, 6.472, 16.352], [1.612, 6.133, 19.916], [5.856, 4.858, 14.415], [8.15, 4.697, 19.82], [4.399, 8.086, 18.123], [2.619, 8.93, 13.266], [9.399, 5.832, 14.357], [4.556, 3.615, 18.752], [7.287, 8.261, 11.642], [9.111, 4.633, 18.079], [5.535, 1.799, 16.001], [6.648, 4.052, 17.315], [7.765, 8.164, 16.116], [3.025, 9.092, 15.904], [10.282, 2.959, 18.044], [4.248, 0.26, 16.118]]}, "structure_after_r2SCAN": {"cell_angstrom": [10.5, 10.5, 29.0], "elements": "O Si O O O O Si O O O Si O O O Si O O Si O Si O Si O O O Si O Si Si O Si Si O O O O Si O O O O O Si O O O O O Si Si Si Si O O O O O O O O Si O O Si Si Si O O Si O Si O Hf O O O Hf Hf Hf O O O Hf Hf O O O Hf Hf O O Hf O O O O Hf O O Hf Hf Hf O O O O O O Hf O Hf O O O O O Hf O Hf Hf O Hf O Hf O O O O O O Hf O Hf O O O O O Hf Hf O O O O Ba Li O Ba Li O Ba O O O Ba O Li Li", "tags": "10101111011001011011101010001011110111000010000100101010010000010110110022222221112212211212111112211222112221112121212121212121221122121211121111111111111111", "positions_angstrom": [[7.002, 2.754, 13.663], [9.276, 6.598, 8.957], [1.028, 10.2, 10.018], [2.996, 5.014, 5.24], [4.982, 9.937, 13.063], [8.694, 4.565, 12.757], [8.316, 2.986, 12.746], [8.947, 7.028, 12.824], [1.563, 6.036, 6.971], [8.84, 6.345, 10.484], [10.386, 0.404, 10.995], [9.256, 2.443, 7.524], [2.486, 1.594, 8.964], [4.29, 9.448, 20.161], [8.118, 1.306, 7.413], [8.763, 0.178, 10.665], [3.001, 6.218, 11.883], [5.619, 5.34, 8.511], [4.124, 1.998, 12.768], [2.564, 0.24, 9.851], [6.059, 0.76, 11.061], [3.418, 9.474, 7.494], [2.367, 3.315, 10.99], [8.483, 7.932, 8.438], [8.073, 5.797, 15.708], [4.455, 5.193, 5.943], [5.246, 6.572, 5.58], [1.819, 4.564, 6.307], [8.104, 4.567, 16.756], [4.248, 5.209, 7.6], [3.364, 3.335, 12.273], [0.811, 3.419, 10.436], [0.577, 5.94, 13.06], [7.917, 2.626, 11.166], [0.328, 7.123, 8.903], [4.674, 4.248, 11.979], [5.06, 9.566, 18.767], [0.058, 4.671, 11.049], [0.644, 3.569, 8.811], [4.739, 2.2, 7.657], [10.146, 8.079, 6.529], [4.772, 8.794, 6.918], [9.614, 5.752, 11.987], [6.522, 4.073, 7.992], [7.016, 1.912, 6.379], [3.622, 9.763, 9.096], [6.17, 6.789, 8.039], [5.54, 6.707, 12.405], [5.922, 2.996, 6.901], [5.887, 7.631, 6.665], [7.497, 1.262, 10.441], [8.675, 8.676, 7.013], [3.301, 0.314, 11.273], [8.685, 10.321, 7.062], [0.175, 1.976, 10.842], [0.257, 4.085, 6.204], [2.465, 3.141, 6.828], [0.145, 10.153, 12.405], [2.119, 8.528, 7.347], [7.323, 1.287, 8.828], [10.026, 3.853, 7.658], [3.101, 0.407, 6.761], [5.366, 3.873, 5.641], [4.584, 5.812, 11.528], [0.922, 7.451, 7.41], [4.74, 0.639, 12.08], [2.584, 4.121, 13.473], [9.201, 5.213, 8.058], [2.15, 5.696, 13.248], [5.114, 5.646, 9.994], [3.167, 1.871, 7.509], [7.318, 8.254, 6.175], [9.52, 2.605, 22.201], [8.165, 9.608, 23.661], [2.914, 6.104, 23.671], [8.164, 6.104, 23.663], [9.533, 6.103, 22.194], [6.863, 4.352, 23.3], [9.532, 9.606, 22.192], [9.228, 7.777, 17.959], [2.138, 2.525, 19.677], [8.61, 3.249, 15.949], [1.618, 7.854, 23.301], [6.87, 7.855, 23.292], [4.112, 6.127, 20.032], [8.106, 0.868, 21.711], [5.715, 2.606, 23.729], [8.082, 0.92, 19.499], [8.121, 7.921, 19.604], [2.856, 4.347, 21.72], [2.714, 6.568, 14.509], [1.61, 0.856, 23.308], [1.02, 4.493, 18.142], [1.178, 0.597, 15.136], [9.35, 6.311, 20.108], [6.774, 6.535, 19.094], [10.02, 0.268, 14.22], [0.462, 2.605, 23.73], [5.385, 4.352, 21.916], [7.325, 1.776, 15.496], [2.56, 4.504, 19.414], [4.28, 6.105, 22.198], [0.137, 4.352, 21.918], [5.725, 6.11, 23.721], [7.541, 1.329, 17.541], [9.657, 2.11, 19.882], [2.869, 7.857, 21.717], [5.384, 0.859, 21.916], [4.268, 2.606, 22.208], [8.04, 10.588, 14.786], [1.051, 9.685, 16.701], [1.5, 7.729, 17.538], [5.726, 9.603, 23.722], [9.454, 2.007, 13.327], [5.395, 7.856, 21.904], [9.152, 9.726, 20.072], [6.863, 0.857, 23.3], [6.492, 2.063, 19.783], [4.28, 9.606, 22.2], [2.739, 7.906, 19.619], [2.906, 2.608, 23.689], [1.032, 0.944, 19.807], [8.107, 4.346, 21.712], [5.216, 5.7, 18.235], [0.473, 6.108, 23.725], [6.692, 9.427, 18.89], [2.914, 9.608, 23.672], [0.496, 0.675, 17.896], [0.136, 0.859, 21.917], [2.855, 0.868, 21.722], [3.286, 7.274, 16.398], [1.669, 9.543, 19.679], [1.612, 4.352, 23.307], [8.157, 2.606, 23.68], [10.166, 9.067, 15.434], [0.147, 7.855, 21.908], [4.683, 0.433, 17.979], [8.12, 7.857, 21.707], [5.61, 2.289, 18.048], [0.06, 6.231, 18.466], [3.207, 5.788, 17.712], [0.472, 9.602, 23.724], [5.218, 6.638, 16.313], [1.496, 6.315, 19.887], [5.797, 4.933, 14.453], [8.035, 4.898, 19.794], [4.287, 8.266, 18.081], [2.537, 9.048, 13.301], [9.365, 5.985, 14.375], [4.435, 3.785, 18.72], [7.285, 8.36, 11.694], [9.008, 4.786, 18.052], [5.425, 1.976, 15.951], [6.543, 4.23, 17.285], [7.622, 8.321, 16.105], [2.933, 9.241, 15.873], [10.222, 3.147, 18.074], [4.082, 0.484, 16.102]]}, "run_times": ["melt and quench of 2 cells with the learned potential PET-MAD, 64 runs (158 atoms): 1,966 to 4,964 s each on 4 vCPUs (AMD EPYC, Intel Xeon).", "r²SCAN relaxation, 126 runs (158 atoms): 101 to 1,729 s each on 16 vCPUs (AMD EPYC, Intel Xeon).", "HSE06 single point, 4 runs (158 atoms): 410 to 620 s each on 16 vCPUs (AMD EPYC)."]}